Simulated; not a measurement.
{"formula": "Ti2Ni3CuAl2", "space_group": "P3m1", "property": "plasma frequency and Fermi velocity", "method": {"name": "r²SCAN", "program": "The DFT code and BoltzTraP2 26.3.1", "known_error": "In our tests on 28 metals, its plasma frequencies missed the measured ones by 13% in the median and were mostly too high, most of all in the magnets Fe and FeSn, at 1.7 and 2.6 times the measured."}, "notes": ["BoltzTraP2 interpolated the bands from 234 irreducible k-points. The sums over the Fermi surface are at 300 K, without spin–orbit coupling. The plasma frequency is Drude's, unscreened. All electrons are taken to have one mean free path λ, which isn't calculated. Correlations that make electrons heavier are left out."], "structure": {"cell": {"a": 4.02, "c": 7.579}, "sites": [["Ti", "1a", 0, 0, 0], ["Ti", "1b", "1/3", "2/3", 0.4851], ["Ni", "1a", 0, 0, 0.3282], ["Ni", "1a", 0, 0, 0.661], ["Ni", "1b", "1/3", "2/3", 0.153], ["Cu", "1b", "1/3", "2/3", 0.8272], ["Al", "1c", "2/3", "1/3", 0.2441], ["Al", "1c", "2/3", "1/3", 0.7225]], "relaxed_in": "r²SCAN", "starting_structure": "a calculated one from the Open Quantum Materials Database"}, "values": {"plasma_frequency_eV": 3.04, "rms_fermi_velocity_1e5_m_per_s": 3.6, "resistivity_times_mean_free_path_1e-16_ohm_m2": 20.0, "lowest_plasma_frequency_eV": 1.74, "highest_plasma_frequency_eV": 3.51, "resistivity_times_mean_free_path_along_best_axis_1e-16_ohm_m2": 15.2, "resistivity_times_mean_free_path_along_worst_axis_1e-16_ohm_m2": 54.2}, "ground_state": {"method": "r²SCAN", "program": "dft", "energy_above_hull_meV_per_atom": 61, "magnetic_order": "none"}, "notes_on_the_results": {"notes": ["The plasma frequency is 3.51 eV in the ab plane and 1.74 along c, with a root mean square of 3.04. On their own k-mesh, these sums have 0.36 states per eV and atom at the Fermi level.", "The resistivity times λ is 15.2 × 10⁻¹⁶ Ω m² in the ab plane and 54.2 along c, with a harmonic mean of 20.0."]}, "run_times": {"this_property": ["r²SCAN single point with band energies (8 atoms, 576 k-points, bands at 98 k-points): 22 s on 4 vCPUs (AMD EPYC).", "r²SCAN single point with band energies, 2 runs (8 atoms, 576 k-points): 11 s (bands at 234 k-points) and 15 s (bands at 320 k-points) on 16 vCPUs (AMD EPYC).", "BoltzTraP2, band interpolation and Boltzmann transport, 2 runs (8 atoms, 6 bands): 4 s (98 irreducible k-points) and 4 s (234 irreducible k-points) on 4 vCPUs (AMD EPYC).", "Together these used 8.9 vCPU-minutes."]}}